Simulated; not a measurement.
{"formula": "La6AuS5", "space_group": "C2/m", "property": "Bader charges", "method": {"name": "r²SCAN+rVV10, with Bader's analysis of the density", "program": "our DFT code", "known_error": "In our tests on over 100 crystals, our DFT code's and VASP's mean charges of an element differed by 0.01 e in the median, and by about 0.3 e at most, in perchlorates, where our DFT code's match a calculation with all the electrons."}, "notes": ["A Bader charge is not an oxidation state: in a salt it's usually smaller, and in an alloy it also counts how the atoms share the space.", "Our own script averages the atoms' charges, and gives any maximum of the density on a bond between two like atoms of a non-metal or metalloid to those atoms.", "Electrons between the atoms, as in an electride, count as an atom's unless the density has a maximum there.", "The values leave out spin–orbit coupling."], "values": {"mean_charges_e": {"La": 1.58, "Au": -1.77, "S": -1.55}, "mean_basin_volumes_Å3": {"La": 22.7, "Au": 35.5, "S": 28.2}}, "structure": {"cell": {"a": 7.264, "b": 12.578, "c": 7.247, "beta": 109.46}, "sites": [["La", "4i", 0.2564, 0, 0.745], ["La", "8j", 0.2443, 0.3289, 0.7453], ["Au", "2a", 0, 0, 0], ["S", "2d", 0, 0.5, 0.5], ["S", "4g", 0, 0.3337, 0], ["S", "4h", 0, 0.1651, 0.5]], "relaxed_in": "r²SCAN+rVV10", "starting_structure": "a calculated one from the Alexandria database"}, "ground_state": {"method": "r²SCAN+rVV10", "program": "our DFT code", "energy_above_hull_meV_per_atom": 29, "magnetic_order": "none"}, "run_times": {"this_property": ["Our DFT code, r²SCAN+rVV10 single point with Bader charges (12 atoms, 288 k-points): 22 s on 16 vCPUs (AMD EPYC)."]}}